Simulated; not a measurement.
{"formula": "C12H15NO2", "space_group": "P2_1", "property": "relaxed structure and formation energy", "method": {"name": "r²SCAN+rVV10", "program": "dft", "known_error": "On molecular and organic crystals with hydrogen in our tests, none with a Hubbard U, it put 14 formation energies 0.1 eV per atom below their measured enthalpies, and made volumes 5% too small, on average. Its competing phases and elements may have used any of our builds. Put on one zero, their energies agreed within 0.13 meV per atom in nine of ten, but about one magnetic run in fifty ended in another state."}, "notes": ["The hull is built from a list of measured and predicted phases of these elements, in the same method. Most of those were relaxed by a learned potential and then loosely by DFT, which in a few left the potential's cell as it was.", "The formation energy leaves out zero-point energy, which matters with so much hydrogen.", "The cohesive energy is relative to free atoms, and not to free molecules.", "An organic compound can lie far above the hull and still keep, since its bonds change only over high barriers.", "The groups are judged by their atoms' distances, and leave out bonds to metals.", "A label such as C1 counts that element's sites, in the structure's order.", "The formation energy is relative to graphite, H₂ molecules, O₂ molecules and N₂ molecules.", "Our list of phases has no other structure of this formula, so none was compared.", "In a crystal of molecules, the gap in r²SCAN+rVV10 was typically 35 to 45% narrower than by G₀W₀ in our tests."], "structure": {"cell": {"a": 6.055, "b": 7.269, "c": 11.166, "beta": 97.67}, "sites": [["C", "2a", 0.0077, 0, 0.4981], ["C", "2a", 0.0673, 0.0985, 0.3007], ["C", "2a", 0.0748, 0.5282, 0.6227], ["C", "2a", 0.0618, 0.6195, 0.1692], ["C", "2a", 0.1005, 0.5111, 0.0571], ["C", "2a", 0.2016, 0.6631, 0.8715], ["C", "2a", 0.2279, 0.0418, 0.5418], ["C", "2a", 0.2864, 0.1446, 0.3428], ["C", "2a", 0.2831, 0.6672, 0.2447], ["C", "2a", 0.3662, 0.1156, 0.4641], ["C", "2a", 0.4364, 0.7679, 0.1685], ["C", "2a", 0.4663, 0.6578, 0.0557], ["H", "2a", 0.0305, 0.2455, 0.8581], ["H", "2a", 0.0422, 0.0367, 0.7786], ["H", "2a", 0.0548, 0.9828, 1.0006], ["H", "2a", 0.1006, 0.4409, 0.4422], ["H", "2a", 0.1791, 0.3793, 0.0851], ["H", "2a", 0.2456, 0.4941, 0.6565], ["H", "2a", 0.2551, 0.7502, 0.3228], ["H", "2a", 0.2908, 0.0136, 0.6354], ["H", "2a", 0.3944, 0.1969, 0.2807], ["H", "2a", 0.3635, 0.539, 0.2791], ["H", "2a", 0.3682, 0.904, 0.1428], ["H", "2a", 0.3995, 0.2892, 0.7793], ["H", "2a", 0.4466, 0.029, 0.9174], ["H", "2a", 0.4384, 0.233, 1.0044], ["H", "2a", 0.5378, 0.1502, 0.4968], ["O", "2a", 0.0081, 0.1065, 0.1762], ["O", "2a", 0.3217, 0.7533, 0.8143], ["N", "2a", 0.2505, 0.6107, 0.9876]], "relaxed_in": "r²SCAN+rVV10", "before_relaxation": {"source": "a measured one from the Crystallography Open Database", "space_group": "P2_1", "cell": {"a": 6.209, "b": 7.688, "c": 11.284, "beta": 97.21}, "sites": [["C", "2a", 0.0147, 0, 0.4898], ["C", "2a", 0.0639, 0.0962, 0.2949], ["C", "2a", 0.0681, 0.5242, 0.629], ["C", "2a", 0.0725, 0.6162, 0.1704], ["C", "2a", 0.1076, 0.517, 0.0585], ["C", "2a", 0.2001, 0.6613, 0.8736], ["C", "2a", 0.2238, 0.0489, 0.5303], ["C", "2a", 0.2721, 0.1474, 0.334], ["C", "2a", 0.2875, 0.6644, 0.242], ["C", "2a", 0.3512, 0.123, 0.4529], ["C", "2a", 0.4301, 0.7628, 0.1654], ["C", "2a", 0.4601, 0.6621, 0.0538], ["H", "2a", 0.0099, 0.221, 0.8514], ["H", "2a", 0.011, 0.0452, 0.7808], ["H", "2a", 0.0312, 0.9961, 0.9891], ["H", "2a", 0.0718, 0.4504, 0.4577], ["H", "2a", 0.1735, 0.4052, 0.0803], ["H", "2a", 0.2101, 0.4924, 0.6566], ["H", "2a", 0.2611, 0.7359, 0.3095], ["H", "2a", 0.2789, 0.0318, 0.61], ["H", "2a", 0.3584, 0.1975, 0.2816], ["H", "2a", 0.3616, 0.5596, 0.2727], ["H", "2a", 0.3645, 0.8746, 0.1434], ["H", "2a", 0.4293, 0.2839, 0.7889], ["H", "2a", 0.4573, 0.0572, 0.9248], ["H", "2a", 0.459, 0.232, 0.9969], ["H", "2a", 0.4922, 0.1572, 0.4808], ["O", "2a", 0.0024, 0.1025, 0.1709], ["O", "2a", 0.3128, 0.7462, 0.8158], ["N", "2a", 0.2483, 0.6156, 0.9883]]}}, "values": {"formation_energy_eV_per_atom": -0.209, "energy_above_hull_meV_per_atom": 141, "cohesive_energy_eV_per_atom": 4.81, "band_gap_eV": 4.45, "gap_is_direct": true, "least_direct_gap_eV": 4.45, "density_g_per_cm3": 1.4, "volume_Å3_per_atom": 8.12, "magnetic_order": "none", "covalent_groups_of_non_metals_per_formula_unit": {"C12H15NO2": 1}, "dimensions_of_bonding": 0, "is_polar": true, "nearest_neighbours_Å": {"C–H": 1.08, "C–O": 1.22, "C–N": 1.35, "C–C": 1.39}, "neighbours": {"C1, C3, C7, C8 and C10": "1 H at 1.08 Å and 2 C at 1.39 Å (C–C–C 119 to 121°)", "C2": "2 C at 1.39 Å and 1 O at 1.39 Å", "C4, C9 and C11": "2 H at 1.09 to 1.10 Å (107° apart) and 2 C at 1.52 to 1.53 Å (C–C–C 111°)", "C5 and C12": "2 H at 1.09 to 1.10 Å (108 to 109° apart), 1 N at 1.46 Å and 1 C at 1.52 Å (N–C–C 111°)", "C6": "2 O at 1.22 and 1.37 Å and 1 N at 1.35 Å", "H1, H2, H3, H4, H5, H6, H7, H8, H9, H10, H11, H12, H13, H14 and H15": "1 C at 1.08 to 1.10 Å", "O1": "2 C at 1.37 and 1.39 Å (120° apart)", "O2": "1 C at 1.22 Å", "N": "3 C (1 at 1.35 and 2 at 1.46 Å)"}, "lowest_mixture_of_other_formulas": [{"formula": "CH4", "space_group": "I-43m", "share_of_atoms": 0.333, "formation_energy_eV_per_atom": -0.258, "structure_is_from": "the Materials Project"}, {"formula": "C", "share_of_atoms": 0.333}, {"formula": "NH3·H2O", "space_group": "Pbca", "share_of_atoms": 0.233, "formation_energy_eV_per_atom": -0.675}, {"formula": "H2O", "space_group": "R-3", "share_of_atoms": 0.1, "formation_energy_eV_per_atom": -1.067, "structure_is_from": "the Materials Project"}], "energy_above_that_mixture_meV_per_atom": 141}, "measured": ["Measured at an unlisted temperature: a = 6.209 Å, b = 7.688 Å, c = 11.284 Å and β = 97.21° (Shahwar et al., Acta Crystallographica E, 2010; COD 2224633). The relaxed volume is 8.8% smaller. In the measured cell, the relaxed fractional coordinates put every atom but H within 0.16 Å of its measured place, and every H within 0.32 Å. A measured place of H is often rough, above all where it was found with X-rays, which hardly see H and put it too near the atom that it is bonded to."], "notes_on_the_results": {"notes": ["DFT reaches this structure both by itself and after a learned potential has taken the relaxation's first steps. No distortion of lower symmetry was looked for, except any that an order of spins or orbitals brings, so the crystal may be unstable against one.", "Its volume ends 9% smaller than in the measured structure from which it began. The calculation leaves out thermal and zero-point expansion.", "The strongest bonds, judged by their lengths, form separate C₁₂H₁₅O₂N groups, and the shortest contact between those is H–H at 2.15 Å. Between atoms other than H it is C–O at 3.23 Å.", "No moments survive from a start with parallel spins.", "The band gap is direct, at the zone-boundary point k = (0.5, 0, 0). The valence bands are as high at the zone-boundary point k = (0.5, 0, −0.5), to within 0.01 eV. Here k is in the reciprocal axes of the conventional cell."]}, "run_times": {"relaxation_and_ground_state": ["The learned potential PET-MAD, first guess at the structure, which DFT may not use (60 atoms): 40 s on 4 vCPUs (Intel Xeon).", "r²SCAN+rVV10 single point, 2 runs (60 atoms, spin-polarised): 11 s (24 k-points) and 15 s (16 k-points) on 16 vCPUs (AMD EPYC).", "r²SCAN+rVV10 relaxation, 4 runs (60 atoms): from 15 s (18 k-points, 6 steps) to 34 s (12 k-points, 10 steps) on 16 vCPUs, summing to 85 s.", "r²SCAN+rVV10 single point with band energies, 2 runs (60 atoms, 24 k-points): 13 s (bands at 23 k-points) and 23 s (bands at 76 k-points) on 16 vCPUs (AMD EPYC).", "Together these used 42 vCPU-minutes."]}}